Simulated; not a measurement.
{"formula": "CsCuS", "space_group": "Pnma", "property": "refractive index and optical absorption", "method": {"name": "r²SCAN+rVV10 by independent particles, moved to HSE06's gap, without excitons, local fields, phonons or spin–orbit coupling", "program": "dft", "known_error": "In our tests on 54 crystals with direct gaps over 1.2 eV, it missed the refractive index measured below the gap by 3% on average, while Abbe numbers were about a quarter too high, and absorption near the edge was often only half the measured."}, "notes": ["The onsets share the error of HSE06's gap. In our tests on 80 compounds of Cu or Ag, HSE06 missed the measured gap by 0.35 eV on average, and was usually too narrow.", "The remaining notes are on the crystal's structure and ground state.", "r²SCAN+rVV10 puts Cu's and Ag's filled d levels too high, so such a compound's gap is typically 0.6 to 1.1 eV too narrow, and can close."], "caution": "The crystal's structure or ground state is in some doubt; see the notes after the results.", "values": {"refractive_index_at_long_wavelengths": 2.01, "electronic_permittivity": 4.05, "refractive_index_at_589_nm": 2.17, "refractive_index_at_589_nm_by_polarisation": {"along a": 1.92, "along b": 2.49, "along c": 2.06}, "birefringence_at_long_wavelengths": 0.331, "birefringence_at_589_nm": 0.57, "abbe_number": null, "onset_of_direct_absorption_at_1_per_μm_eV": 2.54, "onset_above_band_gap_eV": 0.0, "onset_of_direct_absorption_at_10_per_μm_eV": 2.94, "direct_absorption_at_589_nm_per_μm": 0, "efficiency_of_an_ideal_solar_cell_0.5_μm_thick_by_direct_absorption_percent": 11.6}, "structure": {"cell": {"a": 10.029, "b": 5.019, "c": 7.788}, "sites": [["Cs", "4c", 0.1736, 0.25, 0.3696], ["Cu", "4a", 0, 0, 0], ["S", "4c", 0.567, 0.25, 0.7057]], "relaxed_in": "r²SCAN+rVV10", "starting_structure": "a calculated one, made by putting other elements into a structure from the Materials Project or the Crystallography Open Database and relaxing it with the learned potential PET-OMat"}, "ground_state": {"method": "r²SCAN+rVV10", "program": "dft", "energy_above_hull_meV_per_atom": 0, "magnetic_order": "none"}, "notes_on_the_results": {"notes": ["Every transition is moved up by 0.92 eV, which makes the least direct gap 2.54 eV, as in HSE06. That is also its band gap.", "The transition across r²SCAN+rVV10's least direct gap, at Γ, is allowed: its Kane energy 2|p|²/m is 2.60 eV, as a mean over polarisations (0.00 along a, 7.8 along b and 0.00 along c).", "Some polarisation reaches 1 per μm at 2.54 eV, and at 3.94 eV all of them do, a spread of 1.40 eV. By axis, it is first reached at 3.60 eV along a, 2.54 eV along b and 3.94 eV along c.", "Up to 10 eV, the mean ε₂, smoothed by 0.1 eV, has peaks of 2.8 at 3.3 eV, 5.0 at 5.4 eV and 3.6 at 7.6 eV.", "The mean index rises by 0.3047 from 656 to 486 nm, for an Abbe number of 3.8, which doesn't count, since the crystal absorbs at or near those wavelengths.", "Sunlight (AM1.5G) offers 5.7 mA/cm² above the band gap of 2.54 eV, of which a film 500 nm thick on a mirror, with no reflection at its front, absorbs 5.6. With only the radiative loss of a perfect absorber with that gap, a film's efficiency would be 11.6%.", "The remaining notes are on the crystal's structure and ground state.", "The crystal's relaxation moved far from the starting structure."]}, "run_times": {"this_property": ["HSE06 single point with band energies (12 atoms, 45 k-points, bands at 3 k-points): 35 s on 16 vCPUs (Intel Xeon).", "r²SCAN+rVV10 single point with independent-particle optics (12 atoms, 54 k-points, 136 bands, k·p interpolation between the k-points): 82 s on 4 vCPUs (Intel Xeon).", "r²SCAN+rVV10 single point with independent-particle optics (12 atoms, 54 k-points, 1 k-point for the optics, 24 empty bands): 43 s on 4 vCPUs (Intel Xeon).", "Together these used 18 vCPU-minutes."]}}